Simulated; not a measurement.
{"formula": "Tl2PdF8", "space_group": "C2/m", "property": "effective masses", "method": {"name": "r²SCAN without spin–orbit coupling or phonons, as the bare bands' conductivity masses, averaged over each edge's carriers at 300 K", "program": "The DFT code and BoltzTraP2 26.3.1", "known_error": "We have no test on magnets or on bands as narrow as its holes', whose masses depend strongly on the functional, and whose real carriers often hop as small polarons."}, "notes": ["A carrier's mass is the harmonic mean over directions.", "The distance to the next band is the least at one k-point, among the states within 0.1 eV of the edge.", "Spin–orbit coupling on its heavy atoms can change the masses markedly.", "The moments are held in their order, which a real crystal may have lost at 300 K. Another order, even of nearly the same energy, can halve or double a heavy mass.", "Values are capped at 50 mₑ. A heavier mass is only rough, and the interpolation's noise can make it far too light.", "The remaining notes are on the crystal's structure and ground state.", "r²SCAN can choose the wrong magnetic order, or give one to a crystal that really has none."], "caution": "Some of these results are doubtful; see the notes after them.", "values": {"electron_mass_mₑ": 0.51, "electron_masses_by_direction_mₑ": {"at 17° from a": 0.47, "along b": 0.5, "at 17° from the normal to the ab plane": 0.59}, "electron_density_of_states_mass_mₑ": 0.51, "effective_density_of_conduction_states_at_300_K_per_cm3": 9.1e+18, "distance_to_the_next_conduction_band_of_its_spin_eV": 1.33, "hole_mass_mₑ": 5.9, "hole_masses_by_direction_mₑ": {"along c": 2.1, "normal to the bc plane": 36, "along b": "over 50"}, "hole_density_of_states_mass_mₑ": 8.7, "effective_density_of_valence_states_at_300_K_per_cm3": 6.5e+20, "distance_to_the_next_valence_band_of_its_spin_eV": 0.31}, "structure": {"cell": {"a": 9.336, "b": 6.949, "c": 5.027, "beta": 105.8}, "sites": [["Tl", "4i", 0.3248, 0, 0.5775], ["Pd", "2a", 0, 0, 0], ["F", "4i", 0.1381, 0, 0.7344], ["F", "4i", 0.4328, 0, 0.235], ["F", "8j", 0.1555, 0.1972, 0.263]], "relaxed_in": "r²SCAN", "starting_structure": "a calculated one from the Alexandria database"}, "ground_state": {"method": "r²SCAN", "program": "dft", "energy_above_hull_meV_per_atom": 30, "magnetic_order": "antiferromagnetic"}, "notes_on_the_results": {"notes": ["Holes: 2.12 mₑ along c, 35.6 normal to the bc plane and 110 along b, with a harmonic mean of 5.90. Their density-of-states mass, with all bands and valleys, is 8.72 mₑ. At the edge's own wavevector, the next band of its spin lies 0.42 eV lower. Among the states within 0.1 eV of the edge, that vertical distance falls to about 0.31 eV.", "The gap of these bands, 0.60 eV, is well under HSE06's, 1.80, so their edges may be other states than the real ones, or have other shapes.", "The magnetic cell is twice as large as the crystal's primitive cell. That folds the bands, so the next band can be the same one, brought from another wavevector.", "The remaining notes are on the crystal's structure and ground state.", "Without a U, the gap in r²SCAN of a compound with moments on an open d shell can be several times too narrow."]}, "run_times": {"this_property": ["r²SCAN single point with band energies, 6 runs (22 atoms, 140 k-points, spin-polarised): from 31 s (bands at 1 k-point) to 89 s (bands at 167 k-points) on 16 vCPUs, summing to 5.2 min.", "BoltzTraP2, band interpolation and Boltzmann transport (22 atoms, 8 bands, 393 irreducible k-points): 9 s on 4 vCPUs (AMD EPYC).", "Together these used 85 vCPU-minutes."]}}